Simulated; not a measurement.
{"series": "Wet etching by water, with no further water molecules: Si(OSiH₃)–OSiH₃, with OH or F on the centre", "what_changes": "the number of F groups on the centre", "about": "These values are gathered from the members' own records, and the series may have further members that aren't given here. A pair of members is compared in the methods that have both. The methods disagree on it if two put it in opposite orders, each by more than any stated margin, and it's otherwise too close to tell if one is within that margin. Signs are counted likewise. A percentage is null where the mean size is within the margin. Agreement between methods doesn't show that they're right.", "quantities": [{"quantity": "the free-energy barrier at 25 °C, in kJ/mol, as the largest rise from the separate reactants, their complex or an intermediate", "methods_and_checks": ["Each cluster is a free molecule, whose name gives the bond that breaks after a dash, or as atoms 1 and 2 of its SMILES, and one step's rate isn't a film's etch rate. The functionals' values are def2-TZVPD single points by PySCF 2.15.1, in SMD water unless another continuum is named, on B3LYP-D4's structures, which a learned potential proposed, and with B3LYP-D4's vibrations. Any CCSD(T) is Psi4 1.11's DLPNO, with MP2's correction to the basis limit and ωB97M-V's solvation. The separate reactants are the cluster alone, and the etchant with its waters, each at 1 mol/L but for water, which is pure. Every method's barrier is along the path whose top is the lowest found by ωB97M-V, though it may start from a minimum beside that path, and every method's highest free energy is on that same path, which needn't be the lowest by the other methods. These calculations missed their check against measurements. ωB97M-V's barriers are 13 kJ/mol (17%) off on average for molecules in water, and order 49 of 53 clearly different pairs rightly, but its differences are about as far off as the measured ones are large. Against films' etch rates it's 27 kJ/mol (30%) off for Si, Ge and their compounds, and 44 (54%) too low for metals' oxides. It orders only 24 of 35 clear pairs of films rightly, and wrongly makes nitride faster than silica in dilute HF, and Ge slower than Si in H₂O₂."], "members": [{"member": "Si(OSiH₃)(OH)₂–OSiH₃", "note": "Associative.", "ωB97M-V": 143.2, "PBE0-D3(BJ)": 140.1, "r²SCAN-D4": 133.3, "LC-ωPBE-D3(BJ)": 143.8, "CCSD(T)": 153.2, "ωB97M-V in C-PCM": 141.6}, {"member": "Si(OSiH₃)F₂–OSiH₃", "note": "Direct.", "ωB97M-V": 126.0, "PBE0-D3(BJ)": 123.1, "r²SCAN-D4": 117.3, "LC-ωPBE-D3(BJ)": 124.4, "CCSD(T)": 138.8, "ωB97M-V in C-PCM": 127.1}], "agreement": {"margin": 4.0, "all methods": {"on_each_member's_sign": {"agree": 2, "disagree": 0}, "on_each_pair's_order": {"agree": 1, "disagree": 0}}, "PBE0-D3(BJ) against ωB97M-V": {"on_each_member's_sign": {"agree": 2, "disagree": 0}, "on_each_pair's_order": {"agree": 1, "disagree": 0}, "mean_difference": -3.0, "mean_absolute_difference_as_percent_of_the_mean_size": 2.2, "mean_absolute_difference_in_changes_between_members_as_percent_of_their_mean_size": 1.2}, "r²SCAN-D4 against ωB97M-V": {"on_each_member's_sign": {"agree": 2, "disagree": 0}, "on_each_pair's_order": {"agree": 1, "disagree": 0}, "mean_difference": -9.3, "mean_absolute_difference_as_percent_of_the_mean_size": 6.9, "mean_absolute_difference_in_changes_between_members_as_percent_of_their_mean_size": 7.0}, "LC-ωPBE-D3(BJ) against ωB97M-V": {"on_each_member's_sign": {"agree": 2, "disagree": 0}, "on_each_pair's_order": {"agree": 1, "disagree": 0}, "mean_difference": -0.5, "mean_absolute_difference_as_percent_of_the_mean_size": 0.8, "mean_absolute_difference_in_changes_between_members_as_percent_of_their_mean_size": 12.8}, "CCSD(T) against ωB97M-V": {"on_each_member's_sign": {"agree": 2, "disagree": 0}, "on_each_pair's_order": {"agree": 1, "disagree": 0}, "mean_difference": 11.4, "mean_absolute_difference_as_percent_of_the_mean_size": 8.5, "mean_absolute_difference_in_changes_between_members_as_percent_of_their_mean_size": 16.3}, "ωB97M-V in C-PCM against ωB97M-V": {"on_each_member's_sign": {"agree": 2, "disagree": 0}, "on_each_pair's_order": {"agree": 1, "disagree": 0}, "mean_difference": -0.25, "mean_absolute_difference_as_percent_of_the_mean_size": 1.0, "mean_absolute_difference_in_changes_between_members_as_percent_of_their_mean_size": 15.7}}}, {"quantity": "the path's highest free energy above the separate reactants at 25 °C, in kJ/mol", "methods_and_checks": ["Each cluster is a free molecule, whose name gives the bond that breaks after a dash, or as atoms 1 and 2 of its SMILES, and one step's rate isn't a film's etch rate. The functionals' values are def2-TZVPD single points by PySCF 2.15.1, in SMD water unless another continuum is named, on B3LYP-D4's structures, which a learned potential proposed, and with B3LYP-D4's vibrations. Any CCSD(T) is Psi4 1.11's DLPNO, with MP2's correction to the basis limit and ωB97M-V's solvation. The separate reactants are the cluster alone, and the etchant with its waters, each at 1 mol/L but for water, which is pure. Every method's barrier is along the path whose top is the lowest found by ωB97M-V, though it may start from a minimum beside that path, and every method's highest free energy is on that same path, which needn't be the lowest by the other methods. These calculations missed their check against measurements. ωB97M-V's barriers are 13 kJ/mol (17%) off on average for molecules in water, and order 49 of 53 clearly different pairs rightly, but its differences are about as far off as the measured ones are large. Against films' etch rates it's 27 kJ/mol (30%) off for Si, Ge and their compounds, and 44 (54%) too low for metals' oxides. It orders only 24 of 35 clear pairs of films rightly, and wrongly makes nitride faster than silica in dilute HF, and Ge slower than Si in H₂O₂."], "members": [{"member": "Si(OSiH₃)(OH)₂–OSiH₃", "ωB97M-V": 143.2, "PBE0-D3(BJ)": 140.1, "r²SCAN-D4": 133.3, "LC-ωPBE-D3(BJ)": 143.8, "CCSD(T)": 153.2, "ωB97M-V in C-PCM": 141.6}, {"member": "Si(OSiH₃)F₂–OSiH₃", "ωB97M-V": 126.0, "PBE0-D3(BJ)": 123.1, "r²SCAN-D4": 117.3, "LC-ωPBE-D3(BJ)": 124.4, "CCSD(T)": 138.8, "ωB97M-V in C-PCM": 127.1}], "agreement": {"margin": 4.0, "all methods": {"on_each_member's_sign": {"agree": 2, "disagree": 0}, "on_each_pair's_order": {"agree": 1, "disagree": 0}}, "PBE0-D3(BJ) against ωB97M-V": {"on_each_member's_sign": {"agree": 2, "disagree": 0}, "on_each_pair's_order": {"agree": 1, "disagree": 0}, "mean_difference": -3.0, "mean_absolute_difference_as_percent_of_the_mean_size": 2.2, "mean_absolute_difference_in_changes_between_members_as_percent_of_their_mean_size": 1.2}, "r²SCAN-D4 against ωB97M-V": {"on_each_member's_sign": {"agree": 2, "disagree": 0}, "on_each_pair's_order": {"agree": 1, "disagree": 0}, "mean_difference": -9.3, "mean_absolute_difference_as_percent_of_the_mean_size": 6.9, "mean_absolute_difference_in_changes_between_members_as_percent_of_their_mean_size": 7.0}, "LC-ωPBE-D3(BJ) against ωB97M-V": {"on_each_member's_sign": {"agree": 2, "disagree": 0}, "on_each_pair's_order": {"agree": 1, "disagree": 0}, "mean_difference": -0.5, "mean_absolute_difference_as_percent_of_the_mean_size": 0.8, "mean_absolute_difference_in_changes_between_members_as_percent_of_their_mean_size": 12.8}, "CCSD(T) against ωB97M-V": {"on_each_member's_sign": {"agree": 2, "disagree": 0}, "on_each_pair's_order": {"agree": 1, "disagree": 0}, "mean_difference": 11.4, "mean_absolute_difference_as_percent_of_the_mean_size": 8.5, "mean_absolute_difference_in_changes_between_members_as_percent_of_their_mean_size": 16.3}, "ωB97M-V in C-PCM against ωB97M-V": {"on_each_member's_sign": {"agree": 2, "disagree": 0}, "on_each_pair's_order": {"agree": 1, "disagree": 0}, "mean_difference": -0.25, "mean_absolute_difference_as_percent_of_the_mean_size": 1.0, "mean_absolute_difference_in_changes_between_members_as_percent_of_their_mean_size": 15.7}}}, {"quantity": "the free energy of the whole reaction with the neutral reagent, between separate molecules with no explicit water at 25 °C, in kJ/mol", "methods_and_checks": ["Each cluster is a free molecule, whose name gives the bond that breaks after a dash, or as atoms 1 and 2 of its SMILES, and one step's rate isn't a film's etch rate. The functionals' values are def2-TZVPD single points by PySCF 2.15.1, in SMD water unless another continuum is named, on B3LYP-D4's structures, which a learned potential proposed, and with B3LYP-D4's vibrations. Any CCSD(T) is Psi4 1.11's DLPNO, with MP2's correction to the basis limit and ωB97M-V's solvation. The separate reactants are the cluster alone, and the etchant with its waters, each at 1 mol/L but for water, which is pure.", "Against eight measured equilibria, ωB97M-V's net reactions are 28 kJ/mol (109%) too favourable for the four in which HF replaces a borate's OH, and 6 (47%) off on average for the rest."], "members": [{"member": "Si(OSiH₃)(OH)₂–OSiH₃", "ωB97M-V": 6.2, "PBE0-D3(BJ)": 7.0, "r²SCAN-D4": 5.2, "LC-ωPBE-D3(BJ)": 8.9, "CCSD(T)": 8.4, "ωB97M-V in C-PCM": 6.6}, {"member": "Si(OSiH₃)F₂–OSiH₃", "ωB97M-V": 6.5, "PBE0-D3(BJ)": 7.6, "r²SCAN-D4": 5.5, "LC-ωPBE-D3(BJ)": 9.4, "CCSD(T)": 9.1, "ωB97M-V in C-PCM": 7.0}], "agreement": {"margin": 4.0, "all methods": {"on_each_member's_sign": {"agree": 2, "disagree": 0}, "on_each_pair's_order": {"agree": 0, "disagree": 0, "too_close_to_tell": 1}}, "PBE0-D3(BJ) against ωB97M-V": {"on_each_member's_sign": {"agree": 2, "disagree": 0}, "on_each_pair's_order": {"agree": 0, "disagree": 0, "too_close_to_tell": 1}, "mean_difference": 0.95, "mean_absolute_difference_as_percent_of_the_mean_size": 15.0, "mean_absolute_difference_in_changes_between_members_as_percent_of_their_mean_size": null}, "r²SCAN-D4 against ωB97M-V": {"on_each_member's_sign": {"agree": 2, "disagree": 0}, "on_each_pair's_order": {"agree": 0, "disagree": 0, "too_close_to_tell": 1}, "mean_difference": -1.0, "mean_absolute_difference_as_percent_of_the_mean_size": 15.7, "mean_absolute_difference_in_changes_between_members_as_percent_of_their_mean_size": null}, "LC-ωPBE-D3(BJ) against ωB97M-V": {"on_each_member's_sign": {"agree": 2, "disagree": 0}, "on_each_pair's_order": {"agree": 0, "disagree": 0, "too_close_to_tell": 1}, "mean_difference": 2.8, "mean_absolute_difference_as_percent_of_the_mean_size": 44.1, "mean_absolute_difference_in_changes_between_members_as_percent_of_their_mean_size": null}, "CCSD(T) against ωB97M-V": {"on_each_member's_sign": {"agree": 2, "disagree": 0}, "on_each_pair's_order": {"agree": 0, "disagree": 0, "too_close_to_tell": 1}, "mean_difference": 2.4, "mean_absolute_difference_as_percent_of_the_mean_size": 37.8, "mean_absolute_difference_in_changes_between_members_as_percent_of_their_mean_size": null}, "ωB97M-V in C-PCM against ωB97M-V": {"on_each_member's_sign": {"agree": 2, "disagree": 0}, "on_each_pair's_order": {"agree": 0, "disagree": 0, "too_close_to_tell": 1}, "mean_difference": 0.45, "mean_absolute_difference_as_percent_of_the_mean_size": 7.1, "mean_absolute_difference_in_changes_between_members_as_percent_of_their_mean_size": null}}}]}